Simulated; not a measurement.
{"formula": "Rh2Ga5", "space_group": "C2/c", "property": "orbital make-up of the electronic states", "method": {"name": "r²SCAN, with Löwdin's projections of the states", "program": "our DFT code", "known_error": "In our tests on 61 crystals, our DFT code and VASP agreed within 0.05 eV on a centre and 1 point on a share nine times in ten, but another choice of orbitals often changes a share by 10 to 60% of itself, and typically moves a centre by 0.1 eV, or by 0.3 for an early metal's d and 0.7 for a metal's p."}, "notes": ["Our DFT code projects the states on free atoms' orbitals, made orthogonal by Löwdin's method, and our own script averages over energy, so counts and shares are approximate.", "A shell's centre is the mean energy of the middle 80% of its filled states, over all its element's atoms, and its marks are the means around their 10% and 90% points. Its count includes its share of the bonds, so a formally empty shell has one too.", "Energies are from the Fermi level, and states are counted down to −12 eV, or −17 for Ga 4s and Ga 4p. A shell may have gaps between its marks, so its centre is a mean and needn't be a level. Weight in a distant band can pull a mark far out, and the centre too.", "Densities of states are of both spins, and are converged to about 5%, except beside narrow peaks and in dips. Those at the Fermi level are averaged over about 0.1 eV, so beside a steep edge they take in its tail.", "The rest of the states lies in shells that aren't named, such as most elements' outer s, or in no orbital, as between the atoms. Most metals' empty p shells aren't projected on, so their neighbours' counts and shares take in part of that weight."], "caution": "The crystal's structure or ground state is in some doubt; see the notes after the results.", "structure": {"cell": {"a": 13.062, "b": 4.752, "c": 7.368, "beta": 103.77}, "sites": [["Rh", "8f", 0.1079, 0.1451, 0.0719], ["Ga", "4e", 0, 0.834, 0.25], ["Ga", "8f", 0.0798, 0.3484, 0.4207], ["Ga", "8f", 0.2297, 0.0698, 0.8465]], "relaxed_in": "r²SCAN", "starting_structure": "a calculated one from the Alexandria database"}, "values": {"filled_shells": {"Rh 4d": {"electrons_per_atom": 8.4, "centre_eV": -3.27, "lower_mark_eV": -5.6, "upper_mark_eV": -1.7}, "Ga 4s": {"electrons_per_atom": 1.1, "centre_eV": -6.82, "lower_mark_eV": -10.1, "upper_mark_eV": -2.2}, "Ga 4p": {"electrons_per_atom": 1.9, "centre_eV": -4.27, "lower_mark_eV": -8.9, "upper_mark_eV": -1.1}}, "states_at_the_fermi_level_per_eV_per_atom": 0.21, "mean_states_per_eV_per_atom_in_ranges_from_the_fermi_level": {"−1.5 to 0 eV": 0.32, "−0.3 to 0 eV": 0.13, "0 to 0.3 eV": 0.25, "0 to 1.5 eV": 0.31}, "shares_at_the_fermi_level_percent": {"Ga 4p": 45, "Rh 4d": 38, "Ga 4s": 13, "the rest": 4}, "states_at_the_fermi_level_per_eV_per_atom_of_its_element": {"Rh 4d": 0.28, "Ga 4s": 0.038, "Ga 4p": 0.13}}, "ground_state": {"method": "r²SCAN", "program": "our DFT code", "energy_above_hull_meV_per_atom": 12, "magnetic_order": "none"}, "notes_on_the_results": {"notes": ["Within 1.5 eV of the Fermi level the density of states, per eV and atom and averaged over about 0.1 eV, is highest (0.64) at the lower end of that range. Within 1.5 eV of the Fermi level it is lowest (0.11) at −0.25 eV.", "The remaining notes are on the crystal's structure and ground state.", "Learned potentials relaxed some other structures of this formula and put them higher, and DFT didn't calculate them, so one may still be lower."]}, "run_times": {"this_property": ["Our DFT code, r²SCAN single point with density of states (14 atoms, 320 k-points, 2,025-point k-mesh for the density of states): 80 s on 16 vCPUs (AMD EPYC)."]}}